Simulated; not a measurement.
{"step": "CNH2* → CNH* + H*", "face": "C54-TiSi₂(111)", "about": "Part of a network of reactions for the thermal atomic layer deposition of TiSi2 on itself. The slab was cut from the crystal at rev-vdW-DF2's lattice (a = 4.805, b = 8.267, c = 8.541 Å), and is 6.9 Å thick, with its lowest 42% of atoms held and Si outermost. In rev-vdW-DF2 it had the lowest surface energy of 26 endings of 9 low-index faces that aren't polar, each in its smallest cell, at chemical potentials midway between those of the film's equilibria with its two neighbouring solids. In rev-vdW-DF2's tests of this slab with Cl, CO and an adatom, a finer k-mesh than the energies' moved an energy of adsorption by up to 0.01 eV (1.1%), a wider cell (where the site was the same) by 0.006 eV (0.5%), and more held layers by 0.04 eV (3.5%), where the percentages are of those energies' mean size. The film is taken to be this form of the crystal, though it may grow in another, or be amorphous.", "method": "Plane-wave PAW DFT in our DFT code. rev-vdW-DF2 made the structures and vibrations, from starts that learned potentials proposed, and r²SCAN+rVV10, optB88-vdW and RPBE are single points on those structures. optB88-vdW is close kin to rev-vdW-DF2, so their agreement shows little, and RPBE has no dispersion, so it binds large fragments too weakly. A star marks what is adsorbed. Each fragment is alone in its cell on a clean face, where a film that grows is crowded and rough. Energies are electronic, with no zero-point energy unless they say so. The slab is Ti24Si48, with its lowest 30 atoms held, in a cell of 1.36 nm² by 22.5 Å, with a dipole correction. Its k-mesh is 2×2 shifted for structures and 3×3 for energies, which are extrapolated from a Gaussian smearing of 0.2 eV. Each energy had a search for lower electronic states. rev-vdW-DF2's also tested for a magnet, and the other methods have spin only where it found one. Wavenumbers are with the slab held still, so by the reduced mass the stretch of a bond to one of its atoms is too low, by up to about half where that atom is much the lighter. Reactants and products are each at their lowest found, and apart, from runs that aren't among those timed here. Atoms count as bonded within 1.22 times the sum of their covalent radii plus 0.1 Å, and hollows of different stacking aren't told apart.", "search": "The learned potential PET-MAD began 18 scans and 40 guesses with the bonds half made, and refined the lowest, which it also tried at 24 other places. Another learned potential climbed from 32 copies of the lowest tops. DFT tried 4 of the lowest paths, and a lower one may exist. Moves between sites and conformers are taken to be faster than the step. One calculator jumped between all these structures, which is the likely cause of any warning on its trajectory's energy.", "known_errors": ["Against 15 barriers of small molecules on Ru, Rh, Ir and NiAl, derived from measurements (three are those of functionals that match molecular beams, one of them RPBE), the mean absolute error was 0.41 eV (46% of the mean size) in rev-vdW-DF2, 0.50 (55%) in r²SCAN+rVV10, 0.35 (39%) in optB88-vdW and 0.16 (18%) in RPBE. On average rev-vdW-DF2 put the 7 from the gas 0.56 eV (77%) too low, the 5 splittings on the surface 0.29 eV (31%) too low and the 3 recombinations 0.28 eV (22%) too high. In rev-vdW-DF2, 29 differences between them of over 0.2 eV (0.87 on average) were 58% off, and 86% had the right sign. So rev-vdW-DF2 missed our pass mark (0.2 eV and 25%, with differences under 50% off and 85% right in sign). RPBE met it. Trends between faces are barely tested. No measured case had a halogen, a precursor or a large ligand, or was on Mo or a silicide.", "A random 162 steps were searched again on PET-MAD alone, about three times as hard and from another seed. In rev-vdW-DF2 its top was over 0.1 eV lower (about 14% of a typical barrier) in 24, and that much higher in 11. Only 10 of the lower ones were converged saddles that lead to the products, and those were at most 0.5 eV lower.", "As a test of the program alone, VASP made r²SCAN+rVV10 single points on the same structures for 1099 steps of smaller fragments without spin. Its barriers differed from our DFT code's by a mean 0.004 eV (0.6% of their mean size), and by at most 0.03."], "outcome": "The top is a saddle that was converged on DFT's forces, with a negative curvature along its mode. DFT relaxations from its two sides gave the structures before and after it. Those could stop at 0.05 eV/Å, so either may be a shelf and no true minimum.", "top_above_the_reactants_eV": {"rev-vdW-DF2": 1.0, "r²SCAN+rVV10": 1.06, "optB88-vdW": 0.98, "RPBE": 1.04, "range": "0.08 eV, 8% of their mean size (0.08 eV without RPBE)"}, "reaction_energy_eV": {"rev-vdW-DF2": 0.06, "r²SCAN+rVV10": 0.1, "optB88-vdW": 0.0, "RPBE": 0.29, "range": "0.29 eV, 258% of their mean size (0.10 eV without RPBE)", "signs": "too near zero to tell"}, "rates": {"about": "By transition-state theory, at kT/h over the highest in free energy of the top and the two sides, with no tunnelling, diffusion or count of equivalent paths. Where two fragments meet, a constant is per site, and is to be multiplied by both coverages. The adsorbate's atoms vibrate harmonically on a rigid slab, with imaginary modes and those under 50 cm⁻¹ raised to that, which understates the entropy of what is loosely bound.", "°C": [200, 300, 400], "forward": {"rev-vdW-DF2_zero_point_change_to_the_top_eV": -0.18, "rev-vdW-DF2_prefactor_over_the_top_at_300_°C_per_s": "4.7e+12", "log10_rate_constant_per_s": {"rev-vdW-DF2": [3.8, 5.4, 6.5], "r²SCAN+rVV10": [3.2, 4.9, 6.1], "optB88-vdW": [4.1, 5.6, 6.7], "RPBE": [3.5, 5.1, 6.3], "range": [0.9, 0.7, 0.6], "range_without_RPBE": [0.9, 0.7, 0.6]}}, "backward": {"rev-vdW-DF2_zero_point_change_to_the_top_eV": -0.05, "rev-vdW-DF2_prefactor_over_the_top_at_300_°C_per_s": "1.2e+13", "log10_rate_constant_per_s": {"rev-vdW-DF2": [3.4, 5.1, 6.4], "r²SCAN+rVV10": [3.3, 5.0, 6.3], "optB88-vdW": [3.1, 4.9, 6.1], "RPBE": [5.5, 6.9, 7.9], "range": [2.4, 2.0, 1.8], "range_without_RPBE": [0.3, 0.2, 0.3]}}}, "in_rev-vdW-DF2": {"apart": {"CNH2*": "C to 2 Si and 2 Ti; N to 1 Si", "CNH*": "C to 2 Si and 2 Ti; N to 1 Si and 1 Ti", "H*": "H to 1 Si and 1 Ti"}, "along_the_path": {"before": {"eV_against_the_top_on_the_structures_mesh": -1.0, "parting_N2–H3_Å": 1.02, "bonded": "C to 2 Si and 1 Ti; N to 1 Ti"}, "top": {"eV_against_the_top_on_the_structures_mesh": 0.0, "parting_N2–H3_Å": 1.52, "bonded": "C to 2 Si and 1 Ti; N to 1 Ti; H to 1 Si and 1 Ti"}, "after": {"eV_against_the_top_on_the_structures_mesh": -0.27, "parting_N2–H3_Å": 2.31, "bonded": "C to 2 Si and 1 Ti; N to 1 Ti; H to 1 Si and 1 Ti"}}, "at_the_top": {"bonds_to_the_slab_Å": {"C1–Si(s)": [1.85, 1.9], "C1–Ti(s)": [2.24], "N2–Ti(s)": [2.39], "H3–Si(s)": [1.85], "H3–Ti(s)": [1.94]}, "own_bonds_Å": {"C1–N2": 1.35, "N2–H4": 1.03}, "bader_charge_e": -1.8, "bader_charges_e": {"C1": -1.03, "N2": -1.02, "H3": -0.1, "H4": 0.35}, "work_function_eV": {"clean": 4.68, "with_it": 4.64}, "d_band_centre_of_the_bonded_atoms_when_clean_eV": 1.13, "largest_move_of_a_slab_atom_Å": 0.37, "wavenumbers_cm-1": "1076i 250 300 407 490 582 728 821 1158 1276 1294 3266", "structure_Å": "C1 0.00 0.00 0.75; N2 0.05 -1.15 1.45; H3 0.87 -2.18 0.68; H4 -0.87 -1.51 1.74; Ti(s) -0.01 -1.50 -0.91; Si(s) -1.22 0.77 -0.48; Si(s) 1.55 0.75 0.07; Si(s) 1.89 -3.04 -0.60"}}, "notes_on_the_results": {"doubts": ["CNH* moves an atom of the slab by 0.96 Å, so it doesn't simply lie on the face as that was cut."]}, "run_times": ["a search for a fragment's poses with the learned potential PET-MAD (76 atoms): 177 s on 16 vCPUs (AMD EPYC).", "a search for a step's saddles with the learned potential PET-MAD (76 atoms): 814 s on 16 vCPUs (AMD EPYC).", "rev-vdW-DF2 search for a saddle and its ends in our DFT code, with the learned potential PET-MAD choosing the steps, 2 runs (76 atoms): 349 to 916 s each on 16 vCPUs (AMD EPYC).", "rev-vdW-DF2 relaxation of a slab in our DFT code (72 atoms): 25 s on 16 vCPUs (AMD EPYC).", "rev-vdW-DF2 single point on a slab in our DFT code, with a search for lower electronic states, 3 runs (72 to 76 atoms): 15 to 222 s each on 16 vCPUs (AMD EPYC).", "r²SCAN+rVV10 single point on a slab in our DFT code, with a search for lower electronic states, 2 runs (72 to 76 atoms): 68 to 135 s each on 16 vCPUs (AMD EPYC).", "optB88-vdW single point on a slab in our DFT code, with a search for lower electronic states, 2 runs (72 to 76 atoms): 23 to 57 s each on 16 vCPUs (AMD EPYC).", "RPBE single point on a slab in our DFT code, with a search for lower electronic states, 2 runs (72 to 76 atoms): 31 to 37 s each on 16 vCPUs (AMD EPYC).", "searches for saddles and their ends with a learned potential, and not DFT (76 atoms): 9 s on one shared H100.", "rev-vdW-DF2 force constants of an adsorbate by finite differences in our DFT code (76 atoms): 327 s on 16 vCPUs (AMD EPYC)."]}